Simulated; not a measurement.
{"formula": "Y3Ag", "space_group": "Pnma", "property": "magnetic ground state among collinear orders", "method": {"name": "r²SCAN", "program": "dft", "known_error": "On metals with no moment on V to Ni or in an f shell in our tests, it told rightly whether a magnet has a net moment or is an antiferromagnet in 4 of 7, gave moments to 7 of 18 that have no magnetic order, and made weak magnets' moments several times too large. Its competing phases and elements may have used any of our builds. Put on one zero, their energies agreed within 0.13 meV per atom in nine of ten, but about one magnetic run in fifty ended in another state."}, "structure": {"cell": {"a": 6.992, "b": 9.898, "c": 6.729}, "sites": [["Y", "4c", 0.0109, 0.25, 0.1169], ["Y", "8d", 0.1997, 0.0547, 0.6994], ["Ag", "4c", 0.4235, 0.25, 0.963]], "relaxed_in": "r²SCAN", "starting_structure": "a calculated one, made by putting other elements into a structure from the Materials Project or the Crystallography Open Database and relaxing it with the learned potential PET-OMat"}, "values": {"magnetic_order": "none", "kind_of_order_is_decided_in_this_method": true, "net_moment_μB_per_formula_unit": 0.0}, "ground_state": {"method": "r²SCAN", "program": "dft", "energy_above_hull_meV_per_atom": 33}, "notes_on_the_results": {"notes": ["No lower state came from starting with parallel or opposed spins."]}}